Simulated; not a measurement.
{"formula": "Au4SnP10", "space_group": "R3m", "property": "Seebeck coefficient against doping and temperature", "of": {"carriers": "electrons"}, "method": {"name": "Boltzmann equation at a constant relaxation time, on HSE06's bands with spin–orbit coupling, as our own script fitted them to its levels and r²SCAN's", "program": "The DFT code and BoltzTraP2 26.3.1", "known_error": "In our tests on five undoped semimetals at 300 K, it had the wrong sign in two, and missed the measured coefficients by 8 to 79 μV/K, while it gave another, Fe₂VAl, a false gap of about 1 eV. In later tests with the DFT code on ScAs and WSi₂, whose bands overlap by over 1 eV, it had the right signs, and missed their small coefficients by up to 7 μV/K. Our only test on a doped crystal whose bands overlap by over 0.1 eV in r²SCAN was Cu₃SbSe₄, which is really a semiconductor, and there it missed measured coefficients by up to 370 μV/K."}, "notes": ["BoltzTraP2 interpolated the bands from 312 k-points that symmetry leaves distinct, and misses further points near the edges by about 1 meV.", "Each mass is that of one parabolic band with as many electrons and the same conductivity or Seebeck coefficient. Those are of the electrons alone, and count the undoped crystal's own among them.", "The values without an axis are for grains of all orientations side by side.", "While one sign of carrier conducts, the coefficient depends on how the relaxation time changes with energy, and not on its length. The second set of values has scattering in proportion to the density of states, which in doped crystals missed measurements by more, nearly always falling short, and sometimes had the wrong sign. Among undoped semimetals it had the measured sign in CoSi, NbP, NbAs, TaAs and ScAs, but on r²SCAN's bands not in Fe₂VAl.", "Doping only moves the Fermi level in the static crystal's bands, which is crude at 10²¹ per cm³. Phonon drag and polarons are left out, and whether the crystal can be so doped or so heated isn't calculated."], "caution": "Some of these results are doubtful; see the notes after them.", "values": {"net_doping_per_cm3": [1e+18, 1e+19, 1e+20, 1e+21], "seebeck_coefficient_microvolt_per_K": {"300 K": [1, -3, -26, null], "600 K": [-4, -10, -50, null], "900 K": [-14, -21, -70, null]}, "seebeck_coefficient_with_scattering_by_density_of_states_microvolt_per_K": {"300 K": [-24, -28, -11, null], "600 K": [-45, -48, -23, null], "900 K": [-50, -50, -28, null]}, "seebeck_coefficient_by_axis_microvolt_per_K": {"a": {"300 K": [13, 10, -25, null], "600 K": [17, 11, -46, null], "900 K": [11, 4, -64, null]}, "c": {"300 K": [-28, -29, -28, null], "600 K": [-51, -53, -56, null], "900 K": [-69, -72, -81, null]}}, "conductivity_over_relaxation_time_1e18_per_ohm_m_s": {"300 K": [7.3, 7.3, 12, null], "600 K": [8.1, 8.1, 12, null], "900 K": [9.4, 9.5, 13, null]}, "conductivity_over_relaxation_time_by_axis_1e18_per_ohm_m_s": {"a": {"300 K": [7.6, 7.5, 10, null], "600 K": [8.4, 8.3, 11, null], "900 K": [9.7, 9.6, 12, null]}, "c": {"300 K": [6.6, 7.0, 14, null], "600 K": [7.5, 7.8, 14, null], "900 K": [8.8, 9.2, 15, null]}}, "undoped_seebeck_coefficient_microvolt_per_K": {"300 K": 1, "600 K": -4, "900 K": -13}, "undoped_seebeck_coefficient_with_scattering_by_density_of_states_microvolt_per_K": {"300 K": -23, "600 K": -45, "900 K": -50}, "undoped_seebeck_coefficient_by_axis_microvolt_per_K": {"a": {"300 K": 13, "600 K": 17, "900 K": 12}, "c": {"300 K": -28, "600 K": -51, "900 K": -69}}, "undoped_conductivity_over_relaxation_time_1e18_per_ohm_m_s": {"300 K": 7.3, "600 K": 8.1, "900 K": 9.4}, "undoped_conductivity_over_relaxation_time_by_axis_1e18_per_ohm_m_s": {"a": {"300 K": 7.6, "600 K": 8.4, "900 K": 9.7}, "c": {"300 K": 6.6, "600 K": 7.4, "900 K": 8.7}}, "undoped_carriers_of_each_sign_per_cm3": {"300 K": 3.2e+19, "600 K": 3.8e+19, "900 K": 4.8e+19}, "fermi_level_above_the_conduction_band_bottom_eV": {"300 K": [0.19, 0.21, 0.38, null], "600 K": [0.2, 0.22, 0.37, null], "900 K": [0.21, 0.23, 0.36, null]}, "conductivity_mass_in_electron_masses": {"300 K": [0.2, 0.21, 0.24, null], "600 K": [0.22, 0.22, 0.25, null], "900 K": [0.23, 0.23, 0.26, null]}, "seebeck_mass_in_electron_masses": {"300 K": [0.18, 0.19, 0.2, null], "600 K": [0.19, 0.19, 0.22, null], "900 K": [0.21, 0.21, 0.26, null]}, "highest_power_factor_over_relaxation_time_1e10_W_per_m_K2_s": {"300 K": 4.0, "600 K": 13, "900 K": 24}, "doping_at_that_power_factor_per_cm3": {"300 K": 5e+20, "600 K": 5e+20, "900 K": 5e+20}, "seebeck_coefficient_at_that_power_factor_microvolt_per_K": {"300 K": -31, "600 K": -56, "900 K": -76}, "overlap_of_these_bands_eV": 0.3}, "structure": {"cell": {"a": 7.433, "c": 18.408}, "sites": [["Au", "3a", 0, 0, 0], ["Au", "9b", 0.143, 0.857, 0.4637], ["Sn", "3a", 0, 0, 0.58], ["P", "3a", 0, 0, 0.1301], ["P", "9b", 0.1575, 0.8425, 0.3315], ["P", "9b", 0.1734, 0.8266, 0.8351], ["P", "9b", 0.1739, 0.8261, 0.9541]], "relaxed_in": "r²SCAN", "starting_structure": "a calculated one, made by putting other elements into a structure from the Materials Project or the Crystallography Open Database and relaxing it with the learned potential PET-OMat"}, "ground_state": {"method": "r²SCAN", "program": "dft", "energy_above_hull_meV_per_atom": 1, "magnetic_order": "none"}, "notes_on_the_results": {"notes": ["The bands are r²SCAN's, corrected by a fit to HSE06's own levels at 34 k-points. Near the edges the fit misses a point that is left out of it by about 3 meV, on average.", "The bands have an overlap of 0.30 eV, against an overlap of 0.53 eV in r²SCAN with spin–orbit coupling. A narrow gap or an overlap can change much with the method, and these results with it.", "Within 0.3 eV of their bottom, the conduction bands have minima at the zone-boundary point k = (0, 0, 1.5) (one valley). Here k is in the reciprocal axes of the conventional cell. Valleys with a barrier of under 15 meV between them count as one.", "If the real crystal has a gap, even HSE06 may leave it too narrow or closed, since the structure was relaxed without one, which can move the bonds that set it.", "The undoped crystal's own electrons and holes change the coefficient by 10 μV/K or more up to 10¹⁹ per cm³ at 300 K, up to 10¹⁹ at 600 K and up to 10²⁰ at 900 K, and the second set's often at heavier doping and lower temperature too. Those values, of which some even have their sign reversed, hang on the overlap, and on giving electrons and holes the same relaxation time.", "The undoped values hang on the overlap, and the coefficient above all on the assumption that electrons and holes have the same relaxation time. At 300 K the two sets disagree even in its sign, so the bands alone don't settle it.", "A null Seebeck coefficient at one doping is where the Fermi level would lie over 0.5 eV beyond the overlap, which wasn't calculated.", "The highest power factor is sought among the dopings of 10¹⁷ to 10²¹ per cm³ that give the coefficient the carriers' own sign, and leave the Fermi level within 0.5 eV of the overlap. At 300, 600 and 900 K its coefficient is under 100 μV/K in size, so the carriers' own conduction of heat would leave a poor thermoelectric."]}, "run_times": {"this_property": ["r²SCAN+SOC single point with band energies, 12 runs (15 atoms, 6×6×6 k-mesh): from 24 s (bands at 4 k-points) to 3.0 min (bands at 85 k-points) on 16 vCPUs, summing to 13 min.", "Gaussian-process model of a hybrid's correction to the bands, 3 runs: 2 to 3 s each on 4 vCPUs (AMD EPYC), summing to 8 s.", "HSE06+SOC single point with band energies, 2 runs (15 atoms, 16 k-points, light settings): 3.9 min (bands at 12 k-points) and 6.5 min (bands at 18 k-points) on 16 vCPUs.", "BoltzTraP2, band interpolation and Boltzmann transport (15 atoms, 16 bands, 312 irreducible k-points): 14 s on 4 vCPUs (AMD EPYC).", "BoltzTraP2, band interpolation and search for valleys (15 atoms, 16 bands, 312 irreducible k-points): 9 s on 4 vCPUs (AMD EPYC).", "Together these used 6.3 vCPU-hours."]}}